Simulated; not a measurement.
{"formula": "CsLiCd3O4", "space_group": "Cm", "property": "relaxed structure and formation energy", "method": {"name": "r²SCAN", "program": "dft", "known_error": "On oxides and halides in our tests, it missed measured formation enthalpies by 0.07 eV per atom and volumes by 1% on average. Its competing phases and elements may have used any of our builds. Put on one zero, their energies agreed within 0.13 meV per atom in nine of ten, but about one magnetic run in fifty ended in another state."}, "notes": ["A learned potential took the relaxation's first steps, and DFT finished it. No distortion of lower symmetry was looked for, except any that an order of spins or orbitals brings, so the crystal may be unstable against one.", "The hull is built from a list of measured and predicted phases of these elements, in the same method. Most of those were relaxed by a learned potential and then loosely by DFT, which in a few left the potential's cell as it was.", "A label such as Cd1 counts that element's sites, in the structure's order.", "The formation energy is relative to bcc Cs, bcc Li, hcp Cd and O₂ molecules.", "Our list of phases has no other structure of this formula, so none was compared.", "The gap of an oxide of Zn, Cd, In or tetravalent Sn in r²SCAN is often half the real one."], "values": {"formation_energy_eV_per_atom": -1.363, "energy_above_hull_meV_per_atom": 15, "cohesive_energy_eV_per_atom": 3.23, "band_gap_eV": 1.43, "gap_is_direct": true, "least_direct_gap_eV": 1.43, "density_g_per_cm3": 6.25, "volume_Å3_per_atom": 15.98, "magnetic_order": "none", "dimensions_of_bonding": 3, "is_polar": true, "nearest_neighbours_Å": {"Li–O": 1.95, "Cd–O": 2.16, "Cs–O": 3.07}, "neighbours": {"Cs": "6 O (2 at 3.07, 2 at 3.08 and 2 at 3.09 Å) [1 more O at 3.62 Å]", "Li": "4 O (1 at 1.95, 2 at 2.05 and 1 at 2.16 Å) [LiO₄, with angles of 99, 105, 113 and 135°]", "Cd1 and Cd3": "4 O at 2.16 to 2.25 Å [CdO₄, with angles of 89 to 128°]", "Cd2": "5 O (3 at 2.19 to 2.20 and 2 at 2.51 to 2.57 Å)", "O1 and O2": "1 Li at 1.95 to 2.16 Å, 3 Cd at 2.19 to 2.25 Å and 2 Cs at 3.07 to 3.08 Å", "O3": "2 Li at 2.05 Å and 3 Cd (1 at 2.16, 1 at 2.24 and 1 at 2.51 Å)", "O4": "4 Cd (1 at 2.16, 2 at 2.23 and 1 at 2.57 Å) and 2 Cs at 3.09 Å"}, "shortest_distances_of_other_pairs_Å": {"Li–Cd": 2.88, "Cd–Cd": 3.38, "Cs–Li": 3.41, "Cs–Cd": 3.45, "Cs–Cs": 3.79, "Li–Li": 3.79}, "lowest_mixture_of_other_formulas": [{"formula": "Cs2Cd3O4", "space_group": "C2/c", "share_of_atoms": 0.5, "formation_energy_eV_per_atom": -1.258, "structure_is_by_analogy": true}, {"formula": "Li2CdO2", "space_group": "P-3m1", "share_of_atoms": 0.278, "formation_energy_eV_per_atom": -1.693, "structure_is_from": "OQMD"}, {"formula": "CdO", "space_group": "Fm-3m", "share_of_atoms": 0.222, "formation_energy_eV_per_atom": -1.257, "structure_is_from": "the Materials Project"}], "energy_above_that_mixture_meV_per_atom": 15}, "structure": {"cell": {"a": 12.158, "b": 3.786, "c": 8.543, "beta": 132.99}, "sites": [["Cs", "2a", 0, 0, 0], ["Li", "2a", 0.1999, 0, 0.5975], ["Cd", "2a", 0.3796, 0, 0.2205], ["Cd", "2a", 0.6295, 0, 0.779], ["Cd", "2a", 0.7969, 0, 0.4592], ["O", "2a", 0.2503, 0, 0.868], ["O", "2a", 0.3953, 0, 0.636], ["O", "2a", 0.6215, 0, 0.4775], ["O", "2a", 0.7636, 0, 0.1758]], "relaxed_in": "r²SCAN", "before_relaxation": {"source": "a calculated one, made by putting other elements into a structure from the Materials Project or the Crystallography Open Database and relaxing it with the learned potential PET-OMat", "space_group": "Cm", "cell": {"a": 12.537, "b": 3.793, "c": 8.762, "beta": 133.49}, "sites": [["Cs", "2a", 0, 0, 0], ["Li", "2a", 0.1949, 0, 0.5928], ["Cd", "2a", 0.3795, 0, 0.2189], ["Cd", "2a", 0.6277, 0, 0.775], ["Cd", "2a", 0.7968, 0, 0.4605], ["O", "2a", 0.2514, 0, 0.8664], ["O", "2a", 0.3999, 0, 0.6434], ["O", "2a", 0.6201, 0, 0.4718], ["O", "2a", 0.7642, 0, 0.1804]]}}, "notes_on_the_results": {"notes": ["Through its 4 O, Li shares edges with 4 Cd, and corners with 2 Li (Li–O–Li 135°) and 4 Cd. Through its 4 O, Cd1 shares edges with 2 Cd, and corners with 3 Li and 6 Cd (Cd–O–Cd 97 to 129°). Through its 5 O, Cd2 shares edges with 2 Li and 2 Cd, and corners with 1 Li and 7 Cd (Cd–O–Cd 97 to 160°). Through its 4 O, Cd3 shares edges with 2 Li, and corners with 9 Cd (Cd–O–Cd 101 to 160°). That count leaves out Cs.", "No moments survive from a start with parallel spins.", "The band gap is direct, at Γ."]}, "run_times": {"relaxation_and_ground_state": ["The learned potential PET-MAD, first guess at the structure, which DFT may not use (9 atoms): 7 s on 4 vCPUs (AMD EPYC).", "r²SCAN single point, 2 runs (9 atoms): 14 s (72 k-points, spin-polarised) and 26 s (300 k-points) on 4 vCPUs (Intel Xeon 6975P-C).", "r²SCAN relaxation (9 atoms, 72 k-points, 5 steps): 3 s on one H100 GPU.", "r²SCAN single point with band energies, 2 runs (9 atoms, 72 k-points): 10 s (bands at 5 k-points) and 19 s (bands at 138 k-points) on 4 vCPUs (Intel Xeon).", "Together these used 5.1 vCPU-minutes and 3 s of an H100."]}}